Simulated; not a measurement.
{"formula": "LiZn2F5", "space_group": "Cmcm", "property": "electric field gradients and quadrupole couplings", "method": {"name": "r²SCAN", "program": "dft", "known_error": "In our tests on 74 crystals, 83 quadrupole couplings of various elements lay typically 10% from the measured ones, and within 25% four times in five, though small ones can be far off."}, "notes": ["The gradients are for atoms at rest. Vzz is the tensor's principal value of largest size. A coupling is the size of eQVzz/h, for the isotope's tabulated quadrupole moment Q (Stone, IAEA, INDC(NDS)-0833, 2021). A site's number counts its element's sites in the structure's order.", "The remaining notes are on the crystal's structure and ground state.", "The gap of a halide in r²SCAN is typically 25 to 35% too narrow, by our tests."], "caution": "Some of these results are doubtful; see the notes after them.", "structure": {"cell": {"a": 3.896, "b": 9.962, "c": 9.979}, "sites": [["Li", "4c", 0, 0.1848, 0.25], ["Zn", "8f", 0, 0.1373, 0.5681], ["F", "4c", 0, 0.7708, 0.25], ["F", "8f", 0, 0.0534, 0.1163], ["F", "8f", 0, 0.3137, 0.064]], "relaxed_in": "r²SCAN", "starting_structure": "a calculated one from the Alexandria database"}, "values": {"sites": {"Li": {"Vzz_1e21_V_per_m2": 0.062, "asymmetry": 0.45, "isotope": "7Li", "quadrupole_coupling_size_MHz": 0.059, "highest_NQR_line_MHz": 0.031}, "Zn": {"Vzz_1e21_V_per_m2": -1.53, "asymmetry": 0.59, "Vzz_axis": "at 59° to its shortest bond (to F)", "isotope": "67Zn", "quadrupole_coupling_size_MHz": 4.53, "highest_NQR_line_MHz": 1.28}, "F1": {"Vzz_1e21_V_per_m2": 6.2, "asymmetry": 0.29}, "F2": {"Vzz_1e21_V_per_m2": -5.85, "asymmetry": 0.82}, "F3": {"Vzz_1e21_V_per_m2": 6.98, "asymmetry": 0.72}}}, "ground_state": {"method": "r²SCAN", "program": "dft", "energy_above_hull_meV_per_atom": 39, "magnetic_order": "none"}, "notes_on_the_results": {"notes": ["Where the asymmetry is near 1, Vzz's sign and axis say little."]}, "run_times": {"this_property": ["r²SCAN single point with electric field gradients (16 atoms, 192 k-points): 28 s on 4 vCPUs (Intel Xeon)."]}}